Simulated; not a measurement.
{"formula": "La5InSn2", "space_group": "I4/mcm", "property": "relaxed structure and formation energy", "method": {"name": "r²SCAN", "program": "dft", "known_error": "On alloys and other crystals with few anions or none in our tests, it missed measured formation enthalpies by 0.05 eV per atom and volumes by 1.5% on average. Its competing phases and elements may have used any of our builds. Put on one zero, their energies agreed within 0.13 meV per atom in nine of ten, but about one magnetic run in fifty ended in another state."}, "notes": ["A learned potential took the relaxation's first steps, and DFT finished it. No distortion of lower symmetry was looked for, except any that an order of spins or orbitals brings, so the crystal may be unstable against one.", "The values with spin–orbit coupling rest on a further run, with no atom moved and the spins started along c. All the others leave it out.", "The hull is built from a list of measured and predicted phases of these elements, in the same method. Most of those were relaxed by a learned potential and then loosely by DFT, which in a few left the potential's cell as it was.", "The states at the Fermi level are averaged over about 0.1 eV.", "A label such as La1 counts that element's sites, in the structure's order.", "The formation energy is relative to double hcp La, tetragonal In and grey Sn.", "r²SCAN puts grey tin, the reference for Sn, about 0.1 eV per atom too far below white tin, the metal (against the real difference in Mehl et al., arXiv:2010.07168). So a metal's formation energy can be about 0.1 eV too high for each Sn atom, as our fit to measured intermetallics also finds, with a wide scatter. That changes its energy above the hull only where elemental Sn is a competing phase.", "r²SCAN can give a metal moments that are too large, or that the real one lacks, and can choose the wrong order."], "caution": "Some of these results are doubtful; see the notes after them.", "structure": {"cell": {"a": 12.853, "c": 6.41}, "sites": [["La", "4b", 0, 0.5, 0.25], ["La", "16k", 0.0864, 0.2191, 0], ["In", "4a", 0, 0, 0.25], ["Sn", "8h", 0.1598, 0.6598, 0]], "relaxed_in": "r²SCAN", "before_relaxation": {"source": "a guess, made by putting other elements into another crystal's structure, and relaxing or resizing it with learned potentials", "space_group": "I4/mcm", "cell": {"a": 12.825, "c": 6.221}, "sites": [["La", "4b", 0, 0.5, 0.25], ["La", "16k", 0.0884, 0.2196, 0], ["In", "4a", 0, 0, 0.25], ["Sn", "8h", 0.1594, 0.6594, 0]]}}, "values": {"formation_energy_eV_per_atom": -0.744, "energy_above_hull_meV_per_atom": 0, "cohesive_energy_eV_per_atom": 4.32, "band_gap_eV": 0.0, "states_at_fermi_level_per_eV_per_atom": 0.64, "unenhanced_sommerfeld_coefficient_mJ_per_K2_per_mol_of_atoms": 1.52, "density_g_per_cm3": 6.57, "volume_Å3_per_atom": 33.09, "magnetic_order": "ferromagnetic", "kind_of_order_is_decided_in_this_method": false, "net_moment_μB_per_formula_unit": 1.01, "formation_energy_with_spin_orbit_eV_per_atom": -0.747, "band_gap_with_spin_orbit_eV": 0.0, "states_at_fermi_level_with_spin_orbit_per_eV_per_atom": 0.65, "dimensions_of_bonding": 3, "is_polar": false, "nearest_neighbours_Å": {"In–In": 3.21, "La–La": 3.21, "La–Sn": 3.32}, "neighbours": {"La1": "10 La (2 at 3.21 and 8 at 4.10 Å) and 4 Sn at 3.32 Å", "La2": "4 Sn (1 at 3.35, 1 at 3.53 and 2 at 3.69 Å), 2 In at 3.42 Å and 7 La at 3.54 to 4.10 Å", "In": "2 In at 3.21 Å and 8 La at 3.42 Å", "Sn": "10 La at 3.32 to 3.69 Å"}, "lowest_mixture_of_other_formulas": [{"formula": "La3InSn", "space_group": "Fmm2", "share_of_atoms": 0.5, "formation_energy_eV_per_atom": -0.735, "structure_is_by_analogy": true}, {"formula": "La5Sn3", "space_group": "P6_3/mcm", "share_of_atoms": 0.4, "formation_energy_eV_per_atom": -0.832, "structure_is_from": "the Materials Project"}, {"formula": "La3In", "space_group": "P6_3/mmc", "share_of_atoms": 0.1, "formation_energy_eV_per_atom": -0.392, "structure_is_by_analogy": true}], "energy_above_that_mixture_meV_per_atom": -4}, "notes_on_the_results": {"notes": ["The La₃In in the mixture lies 6 meV per atom below a measured form, which is in space group Pm-3m (COD 1538828).", "Learned potentials relaxed some other structures of this formula and put them higher, and DFT didn't calculate them, so one may still be lower.", "The relaxed crystal is itself among the listed phases, one built by analogy with a form of La₅GaSn₂.", "The magnetic order is undecided, since the lowest states are too close to rank with confidence."]}, "run_times": {"relaxation_and_ground_state": ["The learned potential PET-MAD, first guess at the structure, which DFT may not use (16 atoms): 8 s on 4 vCPUs (AMD EPYC).", "r²SCAN single point, 2 runs (16 atoms): 19 s (81 k-points, light settings) and 35 s (24 k-points, spin-polarised) on 4 vCPUs (AMD EPYC).", "r²SCAN single point, 12 runs (spin-polarised): from 20 s (16 atoms, 81 k-points, light settings) to 2.9 min (32 atoms, 108 k-points, light settings) on 16 vCPUs (AMD EPYC), summing to 9.7 min.", "r²SCAN relaxation, 2 runs (spin-polarised): 59 s (16 atoms, 81 k-points, 6 steps) and 65 s (32 atoms, 40 k-points, 5 steps) on 16 vCPUs (AMD EPYC).", "r²SCAN single point (16 atoms, 81 k-points, spin-polarised, light settings): 71 s on 16 vCPUs (AMD EPYC).", "r²SCAN single point with band energies (16 atoms, 160 k-points, bands at 67 k-points, spin-polarised): 85 s on 16 vCPUs (AMD EPYC).", "r²SCAN single point with density of states (16 atoms, 45 k-points, 360-point k-mesh for the density of states, spin-polarised): 44 s on 16 vCPUs (AMD EPYC).", "r²SCAN+SOC single point with density of states (16 atoms, 45 k-points, 360-point k-mesh for the density of states): 2.1 min on 16 vCPUs (AMD EPYC).", "Together these used 4.6 vCPU-hours."]}}